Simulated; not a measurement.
{"formula": "La2Rh4PdGe3", "space_group": "P-4m2", "property": "plasma frequency and Fermi velocity", "method": {"name": "r²SCAN", "program": "The DFT code and BoltzTraP2 26.3.1", "known_error": "In our tests on 28 metals, its plasma frequencies missed the measured ones by 13% in the median and were mostly too high, most of all in the magnets Fe and FeSn, at 1.7 and 2.6 times the measured."}, "notes": ["BoltzTraP2 interpolated the bands from 276 irreducible k-points. The sums over the Fermi surface are at 300 K, without spin–orbit coupling. The plasma frequency is Drude's, unscreened. All electrons are taken to have one mean free path λ, which isn't calculated. Correlations that make electrons heavier are left out."], "structure": {"cell": {"a": 4.192, "c": 10.616}, "sites": [["La", "2g", 0, 0.5, 0.2593], ["Rh", "1a", 0, 0, 0], ["Rh", "1b", 0.5, 0.5, 0], ["Rh", "2g", 0, 0.5, 0.6489], ["Pd", "1c", 0.5, 0.5, 0.5], ["Ge", "1d", 0, 0, 0.5], ["Ge", "2g", 0, 0.5, 0.8784]], "relaxed_in": "r²SCAN", "starting_structure": "a calculated one from the Alexandria database"}, "values": {"plasma_frequency_eV": 3.06, "rms_fermi_velocity_1e5_m_per_s": 3.86, "resistivity_times_mean_free_path_1e-16_ohm_m2": 21.0, "lowest_plasma_frequency_eV": 2.0, "highest_plasma_frequency_eV": 3.47, "resistivity_times_mean_free_path_along_best_axis_1e-16_ohm_m2": 16.6, "resistivity_times_mean_free_path_along_worst_axis_1e-16_ohm_m2": 44.7}, "ground_state": {"method": "r²SCAN", "program": "dft", "energy_above_hull_meV_per_atom": 66, "magnetic_order": "none"}, "notes_on_the_results": {"notes": ["The plasma frequency is 3.47 eV in the ab plane and 2.00 along c, with a root mean square of 3.06. On their own k-mesh, these sums have 0.45 states per eV and atom at the Fermi level.", "The resistivity times λ is 16.6 × 10⁻¹⁶ Ω m² in the ab plane and 44.7 along c, with a harmonic mean of 21.0."]}, "run_times": {"this_property": ["r²SCAN single point with band energies (10 atoms, 256 k-points, bands at 50 k-points): 28 s on 4 vCPUs (AMD EPYC).", "r²SCAN single point with band energies, 4 runs (10 atoms, 256 k-points): from 14 s (bands at 126 k-points) to 31 s (bands at 320 k-points) on 16 vCPUs (AMD EPYC), summing to 96 s.", "BoltzTraP2, band interpolation and Boltzmann transport, 3 runs (10 atoms, 8 bands): from 3 s (50 irreducible k-points) to 3 s (276 irreducible k-points) on 4 vCPUs (Intel Xeon), summing to 9 s.", "Together these used 28 vCPU-minutes."]}}